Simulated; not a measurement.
{"formula": "MgFeIr4Ga2", "space_group": "P4/mmm", "property": "surface energy and work function", "of": {"face": "(1 0 1)", "termination": "half a plane of MgFe, with 2 Ir at 0.87 Å beneath it as cut"}, "method": {"name": "r²SCAN on a slab", "program": "dft", "known_error": "In our r²SCAN tests on four faces of Fe and Ni, work functions were 0.25 to 1.0 eV too low, and Fe's mean surface energy matched measurement; other magnets' are untested."}, "notes": ["The slab was started in the crystal's magnetic order, and no other was tried at the face.", "The surface stress is rough: in our test on one face of a metal, it went from 0.8 to 1.9 N/m with the mesh and the thickness.", "The moments are sizes, for each element's outermost atoms, however deep those lie. Each is within a sphere whose radius is about 0.4 of its atom's shortest bond, so a change in that bond at the face changes the value by that alone.", "The cut leaves half of one plane on each side, and a face that ends in a whole plane can have very different values.", "The cut breaks 18.9 Ir–Ir (2.94 to 3.11 Å), 12.6 Fe–Ir (2.59 Å), 12.6 Ir–Ga (2.59 to 2.64 Å), 12.6 Mg–Ir (2.64 Å), 9.5 Fe–Ga (3.02 Å) and 9.5 Mg–Ga (3.02 Å) bonds per nm², for the two new faces together.", "The slab is bare and stoichiometric. A learned potential (PET-OMat) chose its cut and starting positions, from which r²SCAN relaxed it. A reconstruction may have been missed, and no other thickness was tried.", "The values leave out spin–orbit coupling.", "The remaining notes are on the crystal's structure and ground state.", "r²SCAN can give a metal moments that are too large, or that the real one lacks, and can choose the wrong order."], "structure": {"cell": {"a": 4.276, "c": 6.046}, "sites": [["Mg", "1a", 0, 0, 0], ["Fe", "1d", 0.5, 0.5, 0.5], ["Ir", "4i", 0, 0.5, 0.257], ["Ga", "1b", 0, 0, 0.5], ["Ga", "1c", 0.5, 0.5, 0]], "relaxed_in": "r²SCAN", "starting_structure": "a calculated one from the Open Quantum Materials Database", "slab": {"atoms": 48, "thickness_A": 10.5, "surface_cell": {"a": 7.41, "b": 8.55, "gamma": 90.0}}}, "values": {"surface_energy_J_per_m2": 2.52, "work_function_eV": 4.01, "tensile_surface_stress_averaged_over_directions_N_per_m": 1.8, "outer_atoms_move_out_from_slab_middle_A": {"Mg": 0.03, "Fe": -0.21}, "moment_within_spheres_of_topmost_atoms_μB": {"Fe": 3.31}, "their_moment_within_spheres_in_the_crystal_μB": {"Fe": 3.39}}, "ground_state": {"method": "r²SCAN", "program": "dft", "energy_above_hull_meV_per_atom": 0, "magnetic_order": "ferromagnetic"}, "notes_on_the_results": {"notes": ["Another cut of this face gives 2.53 J/m², as the mean of its two sides.", "Another cut of this face gives 2.48 J/m², as the mean of its two sides."]}, "run_times": {"this_property": ["The learned potential PET-OMat, first guess at the structure, which DFT may not use (8 atoms): 6 s on 4 vCPUs (AMD EPYC).", "The learned potential PET-OMat, screening and relaxations of candidate slabs, 4 runs (at most 96 atoms): from 19 s (1 face) to 1.9 min (13 faces) on 16 vCPUs, summing to 3.2 min.", "r²SCAN relaxation in a fixed cell, 6 runs (spin-polarised, cell with vacuum): from 69 s (24 atoms, 54 k-points, 4 steps) to 5.0 min (48 atoms, 25 k-points, 5 steps) on 16 vCPUs (Intel Xeon), summing to 13 min.", "r²SCAN single point, 11 runs (spin-polarised): from 16 s (8 atoms, 1,872 k-points) to 6.2 min (48 atoms, 56 k-points, cell with vacuum) on 16 vCPUs (Intel Xeon), summing to 22 min.", "Together these used 10 vCPU-hours.", "These runs were for 6 cuts of its faces together."]}}